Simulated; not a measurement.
{"material": "amorphous Al₀.₉Hf₀.₁O₁.₅₅ on Si", "family": "amorphous insulators on silicon, germanium and other cubic channels", "design": {"channel": "Si", "host": "Al", "guest": "Hf", "share": 0.1, "nitrogen": 0}, "what": "one periodic stack of amorphous Al₀.₉Hf₀.₁O₁.₅₅ and Si(001), with two interfaces", "formula": "Al46Hf5O95Si88", "method": "A stack is periodic, with two abrupt interfaces on Si(001), and has no native oxide, interlayer, hydrogen or fixed charge. The insulator has just enough extra anions to take the electrons of the faces' cut bonds. The insulator was melted and quenched between the faces by the learned potential PET-MAD, with every mass set to 25 u, under restraints that keep the channel whole, its back bonds free of anions, the anions apart and the film unpolarised. Then r²SCAN relaxed it for up to about eight steps at one k-point, with the channel's inner planes held, and lined up the two sides by the potentials at their atoms. The insulator's edges are medians over 6 cells of the glass alone, which PET-MAD quenched and r²SCAN relaxed. They are from PBE0 with 1/ε∞ of exact exchange, in one snapshot of PET-MAD's zero-point and 300 K vibrations. The channel's edges are HSE06's at r²SCAN's lattice, with the valence edge raised as spin–orbit coupling raises r²SCAN's. The code is our DFT code, but for the channel's lattice and spin–orbit shift and the glass's ε∞, which are VASP's.", "check_against_measurements": {"summary": "This method failed its check, against internal photoemission from one group on 12 channels and photoemission from seven groups on silicon. Between channels, a change in the insulator's conduction edge over the channel's valence edge was 0.68 eV off (root mean square), where 0.5 was allowed and predicting no change gives 0.70. A change of insulator was 0.69 eV off for electrons, against 0.64, and 0.87 for holes, against 0.92. Without silica, both were about twice as far off as predicting no change. Against internal photoemission, the conduction edges of insulators other than silica lay 0.5 eV too low on silicon, on average, and 0.5 eV too high on germanium. Barriers for holes were 0.7 eV too high on average, and Al₂O₃'s and HfO₂'s on silicon 0.9 to 2.3 eV too high. Nine of the alloy channels weren't compared, SiGe among them. The channel's gap, which the barrier for electrons subtracts, is unchecked, as are the density, the permittivity and the bonds.", "properties": {}}, "caveats": ["The potential feels no long-range field, and it sets where the ions near the interface end up, and so the interface's dipole. Melting eight pairs again in r²SCAN moved their mean barriers by up to 0.7 eV, and the standard errors leave that out.", "A stack has a gap if r²SCAN gives it over 0.3 eV at its one k-point. The others are averaged in, and the mean is unsound if they are the majority.", "By our own rule, a cell is partly crystallised if its cations' strongest Bragg peak is over half a perfect crystal's. Glassy ones have 0.15 to 0.4 of it, and some lie between.", "The hybrid's gaps of these glasses can miss those of real films by about 2 eV either way. Silica's is 9.9 eV against a measured 8.9 (Afanas'ev and Stesmans, 2000)."], "why_null": "On silicon, melts by this potential put the conduction edges of Al₂O₃, AlN and ZrO₂ 0.9 to 1.7 eV below those from internal photoemission, so such melts' barriers are left null where the cations are mostly Al or mostly Zr.", "against_photoemission": "This very pair wasn't compared. In the check's Al₂O₃ on Si, the insulator's conduction edge over the channel's valence edge is 1.37 eV below the median of 4 series of measurements (whose values span 0.6 eV), and the barrier for holes is 1.87 eV above the median of 6 series of measurements (whose values span 1.0 eV). This design may miss by another amount.", "this_stack": {"electron_barrier_ev": null, "hole_barrier_ev": null, "r2scan_gap_at_one_k_point_ev": 1.211}, "mean_of_all_stacks": {"electron_barrier_ev": null, "hole_barrier_ev": null, "percent_with_a_gap": 90.0}, "partly_crystallised": false, "strongest_bragg_peak_of_the_cations": 0.203, "mean_atom_of_the_channel_faces": {"bonds_to_insulator_anions": 2.0, "bonds_to_insulator_cations": 0.0, "bonds_along_the_face": 0.0, "share_with_under_four_bonds": 0.0}, "largest_force_left_ev_angstrom": 0.062, "quench_ps": 13.8, "structure_from_learned_potential": {"lattice_angstrom": [[10.88, 0.0, 0.0], [0.0, 10.88, 0.0], [0.0, 0.0, 30.945]], "sites_fractional": [["Si", 0.9639, 0.9769, 0.4437], ["Si", 0.2728, 0.2794, 0.4321], ["Si", 0.0245, 0.5157, 0.4346], ["Si", 0.222, 0.731, 0.4445], ["Si", 0.5307, 0.0259, 0.436], ["Si", 0.7377, 0.2323, 0.4424], ["Si", 0.4786, 0.4878, 0.4418], ["Si", 0.7612, 0.7644, 0.4397], ["Si", 0.1347, 0.3863, 0.389], ["Si", 0.3829, 0.1298, 0.3941], ["Si", 0.1197, 0.8775, 0.4006], ["Si", 0.373, 0.6334, 0.3987], ["Si", 0.6296, 0.3812, 0.4003], ["Si", 0.8766, 0.1264, 0.3971], ["Si", 0.6316, 0.8788, 0.3938], ["Si", 0.8772, 0.6287, 0.3959], ["Si", 0.0022, 0.2517, 0.3522], ["Si", 0.249, 0.0004, 0.3542], ["Si", 0.0021, 0.7538, 0.3523], ["Si", 0.2604, 0.5104, 0.3492], ["Si", 0.5067, 0.2568, 0.3519], ["Si", 0.7544, 0.0042, 0.3507], ["Si", 0.5009, 0.7529, 0.3529], ["Si", 0.7517, 0.5021, 0.3533], ["Si", 0.125, 0.125, 0.3076], ["Si", 0.375, 0.375, 0.3076], ["Si", 0.125, 0.625, 0.3076], ["Si", 0.375, 0.875, 0.3076], ["Si", 0.625, 0.125, 0.3076], ["Si", 0.875, 0.375, 0.3076], ["Si", 0.625, 0.625, 0.3076], ["Si", 0.875, 0.875, 0.3076], ["Si", 0.0, 0.0, 0.2637], ["Si", 0.25, 0.25, 0.2637], ["Si", 0.0, 0.5, 0.2637], ["Si", 0.25, 0.75, 0.2637], ["Si", 0.5, 0.0, 0.2637], ["Si", 0.75, 0.25, 0.2637], ["Si", 0.5, 0.5, 0.2637], ["Si", 0.75, 0.75, 0.2637], ["Si", 0.125, 0.375, 0.2197], ["Si", 0.375, 0.125, 0.2197], ["Si", 0.125, 0.875, 0.2197], ["Si", 0.375, 0.625, 0.2197], ["Si", 0.625, 0.375, 0.2197], ["Si", 0.875, 0.125, 0.2197], ["Si", 0.625, 0.875, 0.2197], ["Si", 0.875, 0.625, 0.2197], ["Si", 0.0, 0.25, 0.1758], ["Si", 0.25, 0.0, 0.1758], ["Si", 0.0, 0.75, 0.1758], ["Si", 0.25, 0.5, 0.1758], ["Si", 0.5, 0.25, 0.1758], ["Si", 0.75, 0.0, 0.1758], ["Si", 0.5, 0.75, 0.1758], ["Si", 0.75, 0.5, 0.1758], ["Si", 0.125, 0.125, 0.1318], ["Si", 0.375, 0.375, 0.1318], ["Si", 0.125, 0.625, 0.1318], ["Si", 0.375, 0.875, 0.1318], ["Si", 0.625, 0.125, 0.1318], ["Si", 0.875, 0.375, 0.1318], ["Si", 0.625, 0.625, 0.1318], ["Si", 0.875, 0.875, 0.1318], ["Si", 0.9978, 0.0024, 0.0854], ["Si", 0.2496, 0.2514, 0.087], ["Si", 0.9989, 0.5005, 0.0871], ["Si", 0.2474, 0.7536, 0.0893], ["Si", 0.4981, 0.0025, 0.0888], ["Si", 0.7519, 0.2529, 0.0863], ["Si", 0.5003, 0.504, 0.0862], ["Si", 0.7476, 0.7535, 0.0858], ["Si", 0.1258, 0.3746, 0.0423], ["Si", 0.3788, 0.1297, 0.0437], ["Si", 0.1285, 0.8762, 0.0434], ["Si", 0.372, 0.635, 0.0449], ["Si", 0.6363, 0.3895, 0.0418], ["Si", 0.8754, 0.1289, 0.0392], ["Si", 0.6145, 0.8787, 0.0429], ["Si", 0.8817, 0.6343, 0.0426], ["Si", 0.9875, 0.2725, 0.994], ["Si", 0.2701, 0.9858, 0.0011], ["Si", 0.0276, 0.7346, 0.9967], ["Si", 0.2312, 0.5267, 0.0028], ["Si", 0.5227, 0.246, 0.003], ["Si", 0.7169, 0.0257, 0.0011], ["Si", 0.4692, 0.7745, 0.9966], ["Si", 0.7893, 0.4928, 0.9959], ["O", 0.153, 0.0619, 0.8774], ["O", 0.9904, 0.0936, 0.7201], ["O", 0.696, 0.1077, 0.7326], ["Al", 0.4194, 0.1513, 0.5503], ["O", 0.5638, 0.8699, 0.793], ["Al", 0.1085, 0.5818, 0.5504], ["O", 0.1764, 0.9623, 0.7286], ["Al", 0.8757, 0.8346, 0.6729], ["O", 0.7381, 0.742, 0.6602], ["O", 0.3404, 0.2878, 0.5381], ["Al", 0.3566, 0.5927, 0.8422], ["O", 0.3709, 0.3833, 0.4554], ["Al", 0.7299, 0.2227, 0.5458], ["O", 0.6932, 0.698, 0.4795], ["O", 0.4039, 0.4833, 0.8823], ["O", 0.7239, 0.6172, 0.5619], ["O", 0.8694, 0.9441, 0.8832], ["Al", 0.0574, 0.8489, 0.5924], ["O", 0.2775, 0.259, 0.9079], ["O", 0.816, 0.2478, 0.7898], ["O", 0.846, 0.274, 0.6951], ["O", 0.8614, 0.4188, 0.8614], ["O", 0.4239, 0.9873, 0.8625], ["O", 0.3699, 0.8835, 0.9818], ["Al", 0.6198, 0.2246, 0.921], ["Al", 0.562, 0.6857, 0.9015], ["Al", 0.5646, 0.1127, 0.6152], ["Al", 0.3678, 0.1786, 0.7633], ["Al", 0.1477, 0.11, 0.7037], ["Al", 0.8359, 0.1053, 0.6996], ["O", 0.6327, 0.8306, 0.8846], ["Hf", 0.2426, 0.4064, 0.699], ["Al", 0.7891, 0.9728, 0.6001], ["Al", 0.5143, 0.4341, 0.7594], ["O", 0.6406, 0.416, 0.7204], ["Hf", 0.7376, 0.5777, 0.7067], ["O", 0.1933, 0.2269, 0.4719], ["Al", 0.6996, 0.3281, 0.6761], ["Al", 0.9514, 0.3659, 0.7286], ["O", 0.9546, 0.5315, 0.5384], ["O", 0.5007, 0.7754, 0.54], ["O", 0.6209, 0.0823, 0.8928], ["O", 0.065, 0.8467, 0.8638], ["O", 0.647, 0.3917, 0.804], ["O", 0.8245, 0.0977, 0.5633], ["O", 0.1192, 0.6214, 0.4565], ["Al", 0.6573, 0.2286, 0.7755], ["O", 0.1726, 0.5848, 0.6044], ["O", 0.1677, 0.1229, 0.6498], ["O", 0.6239, 0.9571, 0.6146], ["Al", 0.1663, 0.1616, 0.9234], ["Al", 0.5048, 0.1313, 0.8513], ["O", 0.5208, 0.7037, 0.9546], ["Al", 0.5434, 0.4384, 0.8508], ["Al", 0.9111, 0.3825, 0.5187], ["Al", 0.3965, 0.8735, 0.5145], ["O", 0.1957, 0.0617, 0.9653], ["O", 0.2077, 0.4711, 0.5243], ["O", 0.7943, 0.3623, 0.565], ["O", 0.3356, 0.014, 0.5415], ["Al", 0.8857, 0.683, 0.5642], ["O", 0.0282, 0.2644, 0.5383], ["Al", 0.944, 0.7963, 0.8978], ["Al", 0.8919, 0.7396, 0.7555], ["O", 0.9562, 0.1797, 0.8584], ["Al", 0.3774, 0.4534, 0.5277], ["O", 0.0316, 0.788, 0.7783], ["O", 0.7665, 0.2747, 0.924], ["O", 0.9123, 0.5878, 0.6144], ["O", 0.8839, 0.8856, 0.728], ["O", 0.4971, 0.301, 0.9529], ["Al", 0.3109, 0.904, 0.7539], ["Al", 0.3792, 0.6417, 0.7047], ["O", 0.4204, 0.6833, 0.6478], ["O", 0.4144, 0.0293, 0.7461], ["O", 0.0153, 0.797, 0.6467], ["O", 0.4776, 0.9631, 0.478], ["O", 0.3191, 0.4192, 0.6449], ["O", 0.5034, 0.5272, 0.4944], ["Al", 0.5119, 0.8603, 0.8473], ["O", 0.8954, 0.3884, 0.9888], ["Al", 0.9802, 0.1023, 0.5395], ["Al", 0.7832, 0.4973, 0.5971], ["O", 0.4437, 0.7199, 0.8614], ["O", 0.637, 0.5547, 0.8771], ["Al", 0.0225, 0.9483, 0.7527], ["O", 0.2501, 0.8992, 0.8076], ["Al", 0.5731, 0.7636, 0.7505], ["O", 0.2186, 0.8577, 0.6089], ["O", 0.425, 0.5319, 0.5722], ["O", 0.4073, 0.1202, 0.609], ["Al", 0.1783, 0.3083, 0.5189], ["Al", 0.7189, 0.9581, 0.9041], ["Al", 0.5786, 0.0056, 0.7561], ["O", 0.5817, 0.1712, 0.5581], ["O", 0.993, 0.0424, 0.4889], ["O", 0.538, 0.2834, 0.8715], ["O", 0.6212, 0.1394, 0.9832], ["O", 0.2186, 0.6093, 0.6916], ["O", 0.0537, 0.4341, 0.6897], ["O", 0.3894, 0.7669, 0.7416], ["O", 0.4957, 0.2723, 0.757], ["O", 0.5612, 0.6477, 0.7096], ["Al", 0.5968, 0.6579, 0.5237], ["Al", 0.3364, 0.5621, 0.6168], ["O", 0.864, 0.8421, 0.5817], ["Al", 0.004, 0.0093, 0.8591], ["O", 0.0216, 0.243, 0.94], ["O", 0.128, 0.6254, 0.9853], ["O", 0.0449, 0.7333, 0.5521], ["O", 0.9668, 0.4136, 0.4666], ["Al", 0.3669, 0.3773, 0.9241], ["O", 0.342, 0.1589, 0.8184], ["O", 0.0393, 0.3049, 0.7703], ["O", 0.7857, 0.2672, 0.4933], ["O", 0.4634, 0.5189, 0.8058], ["O", 0.3858, 0.4885, 0.7282], ["O", 0.7533, 0.9544, 0.9581], ["O", 0.8728, 0.6726, 0.8755], ["O", 0.2512, 0.2263, 0.7258], ["O", 0.7245, 0.4687, 0.6486], ["O", 0.2813, 0.7853, 0.4884], ["O", 0.6293, 0.1316, 0.4534], ["Al", 0.1411, 0.7748, 0.8216], ["O", 0.8636, 0.8675, 0.4553], ["O", 0.3031, 0.4656, 0.9639], ["O", 0.5935, 0.1041, 0.8044], ["O", 0.0058, 0.0335, 0.8009], ["O", 0.2153, 0.6381, 0.8257], ["O", 0.9163, 0.66, 0.7049], ["O", 0.646, 0.2082, 0.6468], ["Al", 0.2768, 0.0273, 0.8435], ["Al", 0.9007, 0.2822, 0.8971], ["Al", 0.8104, 0.4062, 0.8061], ["Hf", 0.0558, 0.6127, 0.6585], ["Hf", 0.2386, 0.0279, 0.6025], ["O", 0.7328, 0.7017, 0.76], ["O", 0.7668, 0.5449, 0.9482], ["O", 0.8391, 0.9936, 0.6548], ["O", 0.9788, 0.7902, 0.9521], ["Al", 0.9662, 0.1929, 0.8009], ["O", 0.0645, 0.0101, 0.575], ["Al", 0.7955, 0.5466, 0.8929], ["O", 0.5848, 0.8889, 0.71], ["O", 0.855, 0.4792, 0.7556], ["Hf", 0.5712, 0.8033, 0.6538]]}, "structure_after_r2scan": {"lattice_angstrom": [[10.88, 0.0, 0.0], [0.0, 10.88, 0.0], [0.0, 0.0, 30.945]], "sites_fractional": [["Si", 0.9617, 0.9706, 0.4432], ["Si", 0.2695, 0.2745, 0.4329], ["Si", 0.0203, 0.5095, 0.4351], ["Si", 0.2177, 0.7224, 0.4449], ["Si", 0.5255, 0.0186, 0.4369], ["Si", 0.7319, 0.2225, 0.4418], ["Si", 0.4764, 0.4821, 0.4418], ["Si", 0.759, 0.7603, 0.4399], ["Si", 0.1331, 0.3826, 0.3898], ["Si", 0.3805, 0.126, 0.3952], ["Si", 0.1187, 0.8726, 0.4013], ["Si", 0.3701, 0.6279, 0.3991], ["Si", 0.6276, 0.3759, 0.4006], ["Si", 0.875, 0.1215, 0.3973], ["Si", 0.6281, 0.8744, 0.3945], ["Si", 0.8744, 0.6245, 0.3966], ["Si", 0.0002, 0.249, 0.3522], ["Si", 0.2467, 0.9976, 0.3542], ["Si", 0.9998, 0.7509, 0.3526], ["Si", 0.2574, 0.5068, 0.3492], ["Si", 0.5035, 0.2532, 0.352], ["Si", 0.751, 0.0009, 0.3508], ["Si", 0.4982, 0.7496, 0.3528], ["Si", 0.7496, 0.4997, 0.3531], ["Si", 0.125, 0.125, 0.3076], ["Si", 0.375, 0.375, 0.3076], ["Si", 0.125, 0.625, 0.3076], ["Si", 0.375, 0.875, 0.3076], ["Si", 0.625, 0.125, 0.3076], ["Si", 0.875, 0.375, 0.3076], ["Si", 0.625, 0.625, 0.3076], ["Si", 0.875, 0.875, 0.3076], ["Si", 0.0, 0.0, 0.2637], ["Si", 0.25, 0.25, 0.2637], ["Si", 0.0, 0.5, 0.2637], ["Si", 0.25, 0.75, 0.2637], ["Si", 0.5, 0.0, 0.2637], ["Si", 0.75, 0.25, 0.2637], ["Si", 0.5, 0.5, 0.2637], ["Si", 0.75, 0.75, 0.2637], ["Si", 0.125, 0.375, 0.2197], ["Si", 0.375, 0.125, 0.2197], ["Si", 0.125, 0.875, 0.2197], ["Si", 0.375, 0.625, 0.2197], ["Si", 0.625, 0.375, 0.2197], ["Si", 0.875, 0.125, 0.2197], ["Si", 0.625, 0.875, 0.2197], ["Si", 0.875, 0.625, 0.2197], ["Si", 0.0, 0.25, 0.1758], ["Si", 0.25, 0.0, 0.1758], ["Si", 0.0, 0.75, 0.1758], ["Si", 0.25, 0.5, 0.1758], ["Si", 0.5, 0.25, 0.1758], ["Si", 0.75, 0.0, 0.1758], ["Si", 0.5, 0.75, 0.1758], ["Si", 0.75, 0.5, 0.1758], ["Si", 0.125, 0.125, 0.1318], ["Si", 0.375, 0.375, 0.1318], ["Si", 0.125, 0.625, 0.1318], ["Si", 0.375, 0.875, 0.1318], ["Si", 0.625, 0.125, 0.1318], ["Si", 0.875, 0.375, 0.1318], ["Si", 0.625, 0.625, 0.1318], ["Si", 0.875, 0.875, 0.1318], ["Si", 0.9993, 0.9996, 0.0858], ["Si", 0.2501, 0.2493, 0.0873], ["Si", 0.9993, 0.4978, 0.0872], ["Si", 0.2491, 0.7502, 0.0895], ["Si", 0.4989, 0.0001, 0.0889], ["Si", 0.7531, 0.2501, 0.0863], ["Si", 0.5018, 0.5012, 0.0866], ["Si", 0.7488, 0.7508, 0.0863], ["Si", 0.1246, 0.3693, 0.0425], ["Si", 0.3757, 0.1241, 0.044], ["Si", 0.126, 0.8695, 0.0439], ["Si", 0.3719, 0.628, 0.0452], ["Si", 0.6342, 0.3832, 0.0416], ["Si", 0.8745, 0.1226, 0.0391], ["Si", 0.6136, 0.8718, 0.0436], ["Si", 0.8793, 0.6288, 0.0425], ["Si", 0.9838, 0.2673, 0.9949], ["Si", 0.2683, 0.9774, 0.0025], ["Si", 0.0274, 0.7257, 0.9976], ["Si", 0.231, 0.5189, 0.0034], ["Si", 0.5217, 0.2364, 0.0039], ["Si", 0.7163, 0.0166, 0.0019], ["Si", 0.4679, 0.7679, 0.9979], ["Si", 0.7855, 0.4854, 0.9968], ["O", 0.1463, 0.0437, 0.8783], ["O", 0.9787, 0.0723, 0.7201], ["O", 0.6874, 0.0859, 0.7339], ["Al", 0.41, 0.1356, 0.5506], ["O", 0.5533, 0.8476, 0.793], ["Al", 0.1004, 0.5669, 0.5499], ["O", 0.1658, 0.9429, 0.7295], ["Al", 0.8644, 0.816, 0.6721], ["O", 0.7267, 0.7233, 0.6603], ["O", 0.3304, 0.2713, 0.5385], ["Al", 0.3503, 0.5738, 0.843], ["O", 0.3679, 0.3784, 0.4594], ["Al", 0.7206, 0.2073, 0.545], ["O", 0.6931, 0.6963, 0.4811], ["O", 0.3974, 0.4629, 0.8822], ["O", 0.7155, 0.6026, 0.5622], ["O", 0.8631, 0.9256, 0.8838], ["Al", 0.0456, 0.8343, 0.5935], ["O", 0.2724, 0.2422, 0.909], ["O", 0.8058, 0.2263, 0.792], ["O", 0.8348, 0.2552, 0.6958], ["O", 0.8555, 0.4015, 0.8616], ["O", 0.4169, 0.9663, 0.8638], ["O", 0.3691, 0.8768, 0.983], ["Al", 0.6146, 0.2077, 0.9218], ["Al", 0.5583, 0.6685, 0.9028], ["Al", 0.555, 0.0954, 0.6151], ["Al", 0.3587, 0.1587, 0.7642], ["Al", 0.1371, 0.0911, 0.7048], ["Al", 0.8241, 0.0872, 0.6997], ["O", 0.6283, 0.8128, 0.8848], ["Hf", 0.2321, 0.3859, 0.6983], ["Al", 0.7785, 0.9569, 0.6001], ["Al", 0.5046, 0.4133, 0.7596], ["O", 0.6295, 0.3968, 0.7201], ["Hf", 0.727, 0.5574, 0.7064], ["O", 0.1871, 0.2184, 0.4714], ["Al", 0.6895, 0.3093, 0.6759], ["Al", 0.9419, 0.3465, 0.7284], ["O", 0.9459, 0.5154, 0.5403], ["O", 0.496, 0.7653, 0.5413], ["O", 0.6132, 0.064, 0.8943], ["O", 0.0588, 0.8286, 0.8643], ["O", 0.6388, 0.3723, 0.8043], ["O", 0.8147, 0.0817, 0.5633], ["O", 0.1132, 0.615, 0.4582], ["Al", 0.6481, 0.2066, 0.7772], ["O", 0.1637, 0.5677, 0.6043], ["O", 0.1601, 0.1072, 0.6511], ["O", 0.6141, 0.939, 0.6152], ["Al", 0.1599, 0.1458, 0.9241], ["Al", 0.4976, 0.1112, 0.8526], ["O", 0.5179, 0.6955, 0.9556], ["Al", 0.5366, 0.4194, 0.8511], ["Al", 0.9031, 0.3684, 0.5184], ["Al", 0.3915, 0.8621, 0.5147], ["O", 0.1901, 0.0482, 0.9663], ["O", 0.1989, 0.4563, 0.5242], ["O", 0.7847, 0.3456, 0.5654], ["O", 0.3252, 0.9987, 0.5422], ["Al", 0.8771, 0.6663, 0.5645], ["O", 0.0199, 0.2504, 0.5389], ["Al", 0.9385, 0.7783, 0.8987], ["Al", 0.8829, 0.7177, 0.7551], ["O", 0.9503, 0.1614, 0.8593], ["Al", 0.37, 0.4373, 0.5242], ["O", 0.0212, 0.7679, 0.7789], ["O", 0.7608, 0.2603, 0.9238], ["O", 0.9008, 0.5715, 0.6154], ["O", 0.8748, 0.8628, 0.7276], ["O", 0.4929, 0.288, 0.9533], ["Al", 0.3011, 0.884, 0.7543], ["Al", 0.3681, 0.6197, 0.7045], ["O", 0.4094, 0.6614, 0.6476], ["O", 0.4051, 0.009, 0.7468], ["O", 0.0067, 0.7785, 0.6479], ["O", 0.4716, 0.9564, 0.4793], ["O", 0.3084, 0.4, 0.6444], ["O", 0.5033, 0.5217, 0.4941], ["Al", 0.5058, 0.8401, 0.8479], ["O", 0.8938, 0.3839, 0.9875], ["Al", 0.971, 0.0891, 0.5397], ["Al", 0.7737, 0.4806, 0.5967], ["O", 0.4389, 0.6998, 0.8627], ["O", 0.6305, 0.5359, 0.8776], ["Al", 0.0109, 0.9282, 0.7528], ["O", 0.2421, 0.8795, 0.8082], ["Al", 0.5619, 0.7423, 0.7502], ["O", 0.2073, 0.8455, 0.611], ["O", 0.4148, 0.5109, 0.5706], ["O", 0.3982, 0.1024, 0.6095], ["Al", 0.1695, 0.294, 0.5192], ["Al", 0.7131, 0.9407, 0.9052], ["Al", 0.5693, 0.984, 0.7565], ["O", 0.5726, 0.1554, 0.5586], ["O", 0.9911, 0.0337, 0.4891], ["O", 0.5325, 0.264, 0.8715], ["O", 0.6198, 0.1297, 0.9837], ["O", 0.2073, 0.587, 0.6927], ["O", 0.0431, 0.4139, 0.6893], ["O", 0.3775, 0.7462, 0.7412], ["O", 0.4878, 0.2513, 0.7588], ["O", 0.5503, 0.6275, 0.7092], ["Al", 0.593, 0.6499, 0.523], ["Al", 0.3275, 0.5409, 0.6151], ["O", 0.8562, 0.8252, 0.5841], ["Al", 0.9974, 0.9906, 0.8598], ["O", 0.0166, 0.2312, 0.9409], ["O", 0.129, 0.6186, 0.9858], ["O", 0.0363, 0.7177, 0.5537], ["O", 0.9599, 0.409, 0.4674], ["Al", 0.3607, 0.3616, 0.9253], ["O", 0.3348, 0.1376, 0.8195], ["O", 0.0276, 0.2833, 0.7702], ["O", 0.7805, 0.256, 0.4932], ["O", 0.4555, 0.4998, 0.8059], ["O", 0.3764, 0.4661, 0.728], ["O", 0.7504, 0.9436, 0.9588], ["O", 0.8682, 0.6538, 0.8766], ["O", 0.2415, 0.2065, 0.7273], ["O", 0.7155, 0.4498, 0.6485], ["O", 0.2773, 0.7725, 0.4895], ["O", 0.6242, 0.1234, 0.4554], ["Al", 0.1323, 0.755, 0.822], ["O", 0.8605, 0.8633, 0.456], ["O", 0.3002, 0.4557, 0.964], ["O", 0.5848, 0.0807, 0.8054], ["O", 0.9952, 0.013, 0.8014], ["O", 0.2085, 0.6197, 0.827], ["O", 0.9063, 0.6366, 0.7051], ["O", 0.639, 0.1859, 0.6478], ["Al", 0.2699, 0.0065, 0.8447], ["Al", 0.8958, 0.2656, 0.8975], ["Al", 0.802, 0.3862, 0.8066], ["Hf", 0.046, 0.5934, 0.6581], ["Hf", 0.2268, 0.0139, 0.6023], ["O", 0.7226, 0.6817, 0.7593], ["O", 0.7568, 0.5363, 0.949], ["O", 0.8286, 0.9758, 0.655], ["O", 0.9761, 0.7778, 0.9527], ["Al", 0.9565, 0.1724, 0.8016], ["O", 0.0525, 0.9957, 0.5759], ["Al", 0.7888, 0.5287, 0.8938], ["O", 0.5739, 0.8683, 0.7099], ["O", 0.8452, 0.4581, 0.7561], ["Hf", 0.5599, 0.7838, 0.6535]]}, "definitions": "The barrier for holes is the channel's valence edge less the insulator's, and that for electrons is the insulator's conduction edge less the channel's. By our own rule, the glass's valence edge passes over one filled level for every 20 anions, which in oxides usually puts it 0.2 to 0.7 eV under the highest, and with nitrogen can put it further. Its conduction edge passes over up to as many empty levels that are spread over fewer than ten atoms.", "run_times": ["r²SCAN and HSE06 on the channel's crystal in our DFT code (8 atoms): 26 s on 16 vCPUs (Intel Xeon).", "melt, quench and vibrations of the glass with PET-MAD, 6 runs (120 atoms): 1,011 to 3,952 s each on 4 vCPUs (AMD EPYC, Intel Xeon).", "r²SCAN relaxation of the glass in our DFT code, 6 runs (120 atoms): 106 to 282 s each on 16 vCPUs (AMD EPYC, Intel Xeon).", "levels of the glass in our DFT code, once with HSE06 and twice with dielectric-dependent PBE0, 6 runs (120 atoms): 231 to 403 s each on 16 vCPUs (AMD EPYC, Intel Xeon).", "melt and quench of the insulator on the channel with PET-MAD, 10 runs (234 atoms): 991 to 3,363 s each on 16 vCPUs (AMD EPYC).", "r²SCAN relaxation of the stack in our DFT code, 10 runs (234 atoms): 95 to 232 s each on 16 vCPUs (AMD EPYC, Intel Xeon)."]}